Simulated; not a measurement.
{"formula": "Sr2NiTeO6", "space_group": "C2/m", "property": "band gap and magnetic moments under pressure", "method": {"name": "r²SCAN+U (U = 2.4 eV on Ni), from cells of slightly less and more volume with the shape and atoms relaxed, at 0 K", "program": "dft", "known_error": "In our tests of r²SCAN on nine mostly stiff crystals without moments, the gap's dE/d ln V was on average 1.0 eV from the measured one and its dE/dP 7 meV per GPa, though a soft crystal's error per GPa can be many times that, and those tests say nothing of a magnet's slopes."}, "notes": ["The slopes leave out spin–orbit coupling, which can change them.", "The remaining notes are on the crystal's structure and ground state.", "In our tests on oxides of divalent Mn or Ni, the gap in r²SCAN with a U was mostly too narrow, by up to 1.8 eV.", "r²SCAN+U can choose the wrong magnetic order, or give one to a crystal that really has none."], "caution": "Some of these results are doubtful; see the notes after them.", "values": {"gap_slope_with_pressure_meV_per_GPa": null, "gap_slope_with_log_volume_eV": null, "least_direct_gap_slope_with_log_volume_eV": null, "log_moment_slope_with_log_volume": 0.02, "hydrostatic_bulk_modulus_GPa": 143}, "structure": {"cell": {"a": 9.681, "b": 5.584, "c": 5.649, "beta": 125.54}, "sites": [["Sr", "4i", 0.2503, 0, 0.7475], ["Ni", "2a", 0, 0, 0], ["Te", "2d", 0, 0.5, 0.5], ["O", "4i", 0.2595, 0, 0.2026], ["O", "8j", 0.0302, 0.2581, 0.2915]], "relaxed_in": "r²SCAN+U (U = 2.4 eV on Ni)", "starting_structure": "a calculated one from the Materials Project"}, "ground_state": {"method": "r²SCAN+U", "program": "dft", "energy_above_hull_meV_per_atom": 0, "band_gap_eV": 2.96, "band_gap_with_spin_orbit_eV": 2.96, "magnetic_order": "antiferromagnetic"}, "notes_on_the_results": {"notes": ["With 2% less and more volume (steps of 0.02 in ln V), and the shape and atoms relaxed, in the same magnetic order, the pressure changes by +3.00 and −2.72 GPa, which is a bulk modulus of 143 GPa. Each 1% of volume changes a by 0.33%, b by 0.35% and c by 0.31%, and the angles too.", "The r²SCAN+U gap changes by +65 meV when squeezed and by −119 meV when stretched. Those make no single slope. The squeezed side alone gives a dE/d ln V of −3.25 eV and the stretched side −5.94, and neither counts as a result.", "The least direct gap changes by +65 meV when squeezed and by −119 meV when stretched. Those make no single slope. The squeezed side alone gives a dE/d ln V of −3.25 eV and the stretched side −5.94, and neither counts as a result.", "The integral of the spin density's size, which is 0.20 μB per atom, changes by −0.05% when squeezed and by +0.04% when stretched, so d ln m/d ln V is 0.02."]}, "run_times": {"this_property": ["r²SCAN+U relaxation in a fixed cell, 9 runs (20 atoms, 150 k-points, spin-polarised): from 32 s (3 steps) to 98 s (4 steps) on 16 vCPUs, summing to 8.0 min.", "r²SCAN+U single point with band energies, 3 runs (20 atoms, 150 k-points, spin-polarised): from 30 s (bands at 82 k-points) to 63 s (bands at 62 k-points) on 16 vCPUs, summing to 2.1 min.", "Together these used 2.7 vCPU-hours."]}}